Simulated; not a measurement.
{"formula": "Cs2HgCl2F2", "space_group": "I4/mmm", "property": "refractive index and optical absorption", "method": {"name": "r²SCAN+rVV10 by independent particles, moved to HSE06's gap, without excitons, local fields, phonons or spin–orbit coupling", "program": "dft", "known_error": "In our tests on 54 crystals with direct gaps over 1.2 eV, it missed the refractive index measured below the gap by 3% on average, while Abbe numbers were about a quarter too high, and absorption near the edge was often only half the measured."}, "notes": ["If p, d or f levels of Hg form a band edge, spin–orbit coupling mixes them, which can brighten a weak or forbidden transition, though not one that parity forbids, and can shrink the spread between polarisations.", "The onsets share the error of HSE06's gap. In our tests on 150 semiconductors to which it gave 1 to 4 eV, HSE06 missed the measured gap by 0.3 eV on average, and was up to about 1 eV too narrow in ionic ones.", "The remaining notes are on the crystal's structure and ground state.", "The gap of a halide in r²SCAN+rVV10 is typically 25 to 35% too narrow, by our tests."], "caution": "Some of these results are doubtful; see the notes after them.", "values": {"refractive_index_at_long_wavelengths": 1.7, "electronic_permittivity": 2.9, "refractive_index_at_589_nm": 1.73, "refractive_index_at_589_nm_by_polarisation": {"across c": 1.69, "along c": 1.81}, "birefringence_at_long_wavelengths": 0.105, "birefringence_at_589_nm": 0.115, "abbe_number": 36, "onset_of_direct_absorption_at_1_per_μm_eV": 4.88, "onset_above_band_gap_eV": 1.17, "onset_of_direct_absorption_at_10_per_μm_eV": 5.02, "direct_absorption_at_589_nm_per_μm": 0, "efficiency_of_an_ideal_solar_cell_0.5_μm_thick_by_direct_absorption_percent": 0.0}, "structure": {"cell": {"a": 4.865, "c": 15.812}, "sites": [["Cs", "4e", 0, 0, 0.3784], ["Hg", "2a", 0, 0, 0], ["Cl", "4e", 0, 0, 0.1578], ["F", "4c", 0, 0.5, 0]], "relaxed_in": "r²SCAN+rVV10", "starting_structure": "a calculated one, made by putting other elements into a structure from the Materials Project or the Crystallography Open Database and relaxing it with the learned potential PET-OMat"}, "ground_state": {"method": "r²SCAN+rVV10", "program": "dft", "energy_above_hull_meV_per_atom": 0, "magnetic_order": "none"}, "notes_on_the_results": {"notes": ["Every transition is moved up by 0.98 eV, which makes the least direct gap 4.76 eV, as in HSE06. The band gap in HSE06 is 3.70 eV, and without phonons nothing is absorbed between the two.", "The transition across r²SCAN+rVV10's least direct gap, at Γ, is forbidden or nearly so: its Kane energy 2|p|²/m is under 0.01 eV. The first transition at that point whose mean Kane energy is 1 eV or more lies 0.39 eV higher.", "Some polarisation reaches 1 per μm at 4.85 eV, and at 4.99 eV all of them do, a spread of 0.14 eV. By axis, it is first reached at 4.85 eV across c and 4.99 eV along c.", "Up to 12 eV, the mean ε₂, smoothed by 0.1 eV, has peaks of 1.5 at 5.2 eV, 1.9 at 7.4 eV, 2.2 at 9.4 eV and 2.9 at 10.8 eV.", "Spin–orbit coupling, which is left out, narrows the least direct gap by 0.09 eV, and may move the onsets by as much."]}, "run_times": {"this_property": ["HSE06 single point with band energies (7 atoms, 75 k-points, bands at 4 k-points): 16 s on 16 vCPUs (Intel Xeon).", "r²SCAN+rVV10 single point with independent-particle optics (7 atoms, 100 k-points, 50-point k-mesh for the optics, 68 bands, k·p interpolation between the k-points): 39 s on 4 vCPUs (Intel Xeon).", "r²SCAN+rVV10 single point with independent-particle optics (7 atoms, 100 k-points, 1 k-point for the optics, 18 empty bands): 21 s on 4 vCPUs (Intel Xeon).", "Together these used 8.3 vCPU-minutes."]}}